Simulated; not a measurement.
{"step": "Si• + HF → Si–F + H", "site": "a dangling bond on Si, backed by three O", "place": "6.1 Å into the amorphous SiO₂ from interface 1, strained Si₀.₇₅Ge₀.₂₅(110) under nitrided SiO₂", "stack": "nitrided SiO₂ on strained Si₀.₇₅Ge₀.₂₅(110)", "series": ["a molecule that passivates one dangling bond and frees an H atom (at H133, a dangling bond on Si, backed by three O) in a stack of nitrided SiO₂ on strained Si₀.₇₅Ge₀.₂₅(110), by the molecule"], "model": "The clean cell has 235 atoms and is 10.9 × 11.5 Å in the plane. It repeats 19 Å of Si₀.₇₅Ge₀.₂₅ and 13 Å of amorphous SiO₂, with no vacuum. In the plane the Si₀.₇₅Ge₀.₂₅ has r²SCAN's lattice constant of Si (a = 5.444 Å). The alloy has its share of Ge in each plane, at random, but its atoms that bond to the film's anions are all Si, and so are those that bear H. Its band edges are those of a 16-atom cell, which in r²SCAN lay within 0.06 eV (about 10% of the gap) of the mean of six random 64-atom ones. The film is one small, fully bonded network of about 2.3 g/cm³, which stands in for the glass. It has five N atoms near interface 1 and three near interface 2, but its band edges and permittivity are taken as the pure oxide's. The channel's atoms with one, two and three bonds to O or N number 11, 0 and 0 at interface 1, and 10, 0 and 1 at interface 2. The cell has the bonds of a model of nitrided SiO₂ on Si(110). That is one of 48 networks that were annealed by switching bonds under a model of springs, with four H atoms on chosen sorts of site. The learned potential PET-MAD relaxed the lowest, and r²SCAN chose among eight for a low energy, a clean gap, a small field in the channel and a usual density. The cell was aged until 47 anneals and pushes with PET-MAD proposed nothing that r²SCAN put 0.01 eV lower. r²SCAN then relaxed its atoms and its period. A real interface has many local structures, and this is only one.", "method": "Plane-wave PAW DFT in our DFT code, with waves that fade out about a cutoff of 510 eV and end at 561, the one k-point (¼, ¼, ¼) and 0.01 eV of Gaussian smearing. A model of springs sketched routes for this step, with its possible partners and the sides from which they meet. A learned potential followed those, and proposed 4 routes. The meta-GGA r²SCAN took a single point at each one's top, and relaxed the ends of each, with all atoms free in a fixed lattice. It ran a climbing-image nudged elastic band of five inner images on 3 of them, and the one with about the lowest top is given, with a preference for the named bonds and for low ends. The screened hybrid HSE06 then relaxed that route's ends and band again. The values in the double range-separated hybrid HISS and the long-range corrected hybrid LC-ωPBE are single points on HSE06's structures. The values in r²SCAN+rVV10 and the GGA RPBE are single points on r²SCAN's structures. The periodic images of each stage's fitted dipole are removed by this study's own model of layered dielectrics. Every functional's start, top and end were solved with a search for lower electronic states. This is one step at one site of one model, and another mechanism can be lower. The energies have no vibrations, tunnelling or temperature.", "known_errors": "Against 10 measured activation energies of H₂'s reaction with dangling bonds and of the H's loss, with zero-point terms, HSE06 was 0.35 eV off on average (16% of their size). That missed our marks, but beat predicting no change between like cases. The others' mean misses were: HISS 0.36 eV (17%), r²SCAN 0.39 eV (18%). At the Si and Ge of a channel, its barriers counted from H₂ in the gas were on average 0.33 eV too low (21%), and its energies to free an H atom 0.48 eV too high (18%). Some of the measured barriers count from H₂ dissolved in the oxide, which could move that first error by 0.1 eV (6%) either way. Those are all in Si, SiGe, SiC or SiO₂, and no other material's, passivant's or step's energy was checked. In 162 cases drawn at random, a wider search from another seed found a top over 0.1 eV lower in r²SCAN for 11, by up to 1.05 eV (65% of its barrier). In 124 cases, VASP's r²SCAN barrier on the same structures differed by 0.01 eV on average (0.9%). A site alone was relaxed once from the clean stack's structure, with no search for lower forms. ", "notes": ["In HSE06 and r²SCAN the H that is given off ends bonded to Si12, and not as a free atom.", "In r²SCAN another route's start, with the reactants placed otherwise, lies 0.05 eV under this one's, so the barrier from there is that much higher."], "conventions": "The reaction energy is the end's less the start's. Each is this route's own local minimum, with the reactants or the products side by side, and their lowest form can lie well under it. Atoms keep their numbers in the clean stack, but for added ones and the site's own H, which follow those, and z runs across the layers. Each near atom is given in one periodic image, so a bond may cross the cell's edge. An IAO charge is an atom's charge in our DFT code's intrinsic atomic orbitals.", "bonds_in_HSE06": {"broken": ["Si12–Ge20", "F236–H237"], "formed": ["Si12–H237", "Si132–F236"]}, "barrier_eV": {"HSE06": 0.93, "HISS": 1.0, "LC-ωPBE": 0.93, "r²SCAN": 0.84, "r²SCAN+rVV10": 0.84, "RPBE": 0.91}, "reverse_barrier_eV": {"HSE06": 2.62, "HISS": 2.8, "LC-ωPBE": 2.62, "r²SCAN": 2.6, "r²SCAN+rVV10": 2.6, "RPBE": 2.4}, "reaction_energy_eV": {"HSE06": -1.68, "HISS": -1.8, "LC-ωPBE": -1.69, "r²SCAN": -1.76, "r²SCAN+rVV10": -1.75, "RPBE": -1.48}, "eV over the neutral dangling bond alone and HF in the gas": {"start": {"HSE06": -0.15, "HISS": -0.16, "LC-ωPBE": -0.13, "r²SCAN": -0.3, "r²SCAN+rVV10": -0.43, "RPBE": 0.01}, "top": {"HSE06": 0.79, "HISS": 0.84, "LC-ωPBE": 0.8, "r²SCAN": 0.54, "r²SCAN+rVV10": 0.41, "RPBE": 0.92}, "end": {"HSE06": -1.83, "HISS": -1.96, "LC-ωPBE": -1.82, "r²SCAN": -2.06, "r²SCAN+rVV10": -2.18, "RPBE": -1.47}}, "eV over the neutral passivated site alone and a free H atom": {"start": {"HSE06": 0.82, "HISS": 0.96, "LC-ωPBE": 0.92, "r²SCAN": 0.74, "r²SCAN+rVV10": 0.67, "RPBE": 0.64}, "top": {"HSE06": 1.76, "HISS": 1.97, "LC-ωPBE": 1.85, "r²SCAN": 1.58, "r²SCAN+rVV10": 1.51, "RPBE": 1.55}, "end": {"HSE06": -0.86, "HISS": -0.83, "LC-ωPBE": -0.77, "r²SCAN": -1.02, "r²SCAN+rVV10": -1.08, "RPBE": -0.84}}, "reaction_energy_between_the_separated_parts_eV": {"HSE06": -0.97, "HISS": -1.12, "LC-ωPBE": -1.05, "r²SCAN": -1.04, "r²SCAN+rVV10": -1.1, "RPBE": -0.63}, "agreement_of_the_functionals": {"spread_of_the_barrier": "0.16 eV, or 17% of HSE06's barrier", "all_give_the_reaction_energy_one_sign": true}, "paths": {"HSE06": {"distance_along_it_angstrom": [0.0, 1.87, 3.16, 4.59, 5.75, 7.01, 7.99], "uncorrected_energy_eV": [0.0, 0.93, -0.37, -0.78, -0.81, -0.81, -1.68], "lengths_angstrom": {"Si12–Ge20": [2.4, 2.4, 2.4, 2.4, 2.4, 2.45, 3.25], "Si12–H237": [7.12, 6.8, 5.76, 4.6, 3.49, 2.21, 1.5], "Si132–F236": [3.38, 2.07, 1.59, 1.58, 1.58, 1.58, 1.58], "F236–H237": [0.94, 1.23, 2.06, 2.79, 3.74, 4.95, 5.07]}}, "r²SCAN": {"distance_along_it_angstrom": [0.0, 0.98, 2.01, 3.68, 5.36, 6.78, 7.94], "uncorrected_energy_eV": [0.0, 0.16, 0.84, -0.63, -0.82, -0.82, -1.76], "lengths_angstrom": {"Si12–Ge20": [2.4, 2.4, 2.4, 2.4, 2.4, 2.41, 3.26], "Si12–H237": [7.06, 7.06, 6.81, 5.38, 3.98, 2.6, 1.5], "Si132–F236": [3.34, 2.95, 2.1, 1.59, 1.58, 1.58, 1.58], "F236–H237": [0.94, 0.96, 1.24, 2.23, 3.3, 4.56, 5.02]}}}, "hydrogen's_vibrations_in_r²SCAN": {"moving_atoms_with_all_others_held": ["H237"], "harmonic_modes_per_cm": {"start": [466, 481, 3430], "top": ["284i", 531, 1465], "end": [602, 686, 2095]}, "zero_point_energy_to_add_eV": {"barrier": {"H": -0.148, "D": -0.104}, "reverse_barrier": {"H": -0.086, "D": -0.061}, "reaction_energy": {"H": -0.062, "D": -0.044}}}, "rates": {"about": "Estimates as (kT/h) exp(−barrier/kT), with any zero-point term above, and with no entropy or tunnelling. They are for atoms that already lie as at that end, so the supply of a reactant isn't in them. A barrier under 0.15 eV has none, nor has a path with no top between its ends, or an end that is held or that lies over a dip. The isotope ratio is from the harmonic partition functions of the modes above. An error of 0.1 eV is a factor of 18 at 125 °C, and of 6 at 400 °C.", "forward at 125 °C": {"log10_per_second": {"HSE06": 3.0, "HISS": 2.1, "LC-ωPBE": 3.0, "r²SCAN": 4.2, "r²SCAN+rVV10": 4.2, "RPBE": 3.3}, "spread_in_decades": 2.1, "rate_over_that_with_D_for_every_moving_H": 4.1}, "forward at 400 °C": {"log10_per_second": {"HSE06": 7.3, "HISS": 6.8, "LC-ωPBE": 7.3, "r²SCAN": 8.0, "r²SCAN+rVV10": 8.0, "RPBE": 7.4}, "spread_in_decades": 1.2, "rate_over_that_with_D_for_every_moving_H": 2.5}, "reverse at 125 °C": {"log10_per_second": {"HSE06": -19.2, "HISS": -21.4, "LC-ωPBE": -19.2, "r²SCAN": -18.9, "r²SCAN+rVV10": -18.9, "RPBE": -16.4}, "spread_in_decades": 5.0, "rate_over_that_with_D_for_every_moving_H": 2.2}, "reverse at 400 °C": {"log10_per_second": {"HSE06": -5.8, "HISS": -7.2, "LC-ωPBE": -5.8, "r²SCAN": -5.7, "r²SCAN+rVV10": -5.7, "RPBE": -4.2}, "spread_in_decades": 3.0, "rate_over_that_with_D_for_every_moving_H": 1.7}}, "electrons_in_HSE06": {"gap of Si₀.₇₅Ge₀.₂₅, eV": 0.9, "start": {"iao_charges": {"F236": -0.51, "H237": 0.42, "Si132": 1.42}, "hirshfeld_spins": {"Si132": 0.56, "H237": 0.1}, "localised orbitals over the valence edge of Si₀.₇₅Ge₀.₂₅": [{"eV": -1.37, "spin": "up", "filling": 1.0, "largest_shares": {"Si132": 0.4, "H237": 0.2, "O235": 0.1, "O229": 0.09}}, {"eV": 1.84, "spin": "down", "filling": 0.0, "largest_shares": {"Si132": 0.34, "H237": 0.2, "O235": 0.07, "O229": 0.06}}]}, "top": {"iao_charges": {"F236": -0.47, "H237": 0.17, "Si132": 1.64}, "hirshfeld_spins": {"F236": 0.34, "Si132": 0.27, "H237": 0.22, "O198": 0.07}, "localised orbitals over the valence edge of Si₀.₇₅Ge₀.₂₅": [{"eV": -1.5, "spin": "up", "filling": 1.0, "largest_shares": {"H237": 0.34, "F236": 0.23, "Si132": 0.11, "O198": 0.09}}, {"eV": 1.91, "spin": "down", "filling": 0.0, "largest_shares": {"H237": 0.31, "F236": 0.24, "Si132": 0.13, "O198": 0.06}}]}, "end": {"iao_charges": {"F236": -0.54, "H237": -0.07, "Si132": 1.91}, "hirshfeld_spins": {"Ge20": 0.45}, "localised orbitals over the valence edge of Si₀.₇₅Ge₀.₂₅": [{"eV": 0.75, "spin": "down", "filling": 0.0, "largest_shares": {"Ge20": 0.34, "Si28": 0.06}}]}}, "ends_in_HSE06": {"start": [{"atom": "F236", "bonds_angstrom": {"H237": 0.936}}, {"atom": "H237", "bonds_angstrom": {"F236": 0.936}}, {"atom": "Si132", "bonds_angstrom": {"O198": 1.609, "O229": 1.619, "O235": 1.621}, "bond_angles_degrees": [108.5, 108.8, 112.3]}], "end": [{"atom": "F236", "bonds_angstrom": {"Si132": 1.578}}, {"atom": "H237", "bonds_angstrom": {"Si12": 1.496}}, {"atom": "Si132", "bonds_angstrom": {"F236": 1.578, "O198": 1.598, "O229": 1.608, "O235": 1.611}, "bond_angles_degrees": [107.1, 108.8, 108.8, 108.9, 110.6, 112.6]}]}, "near_atoms_in_HSE06_angstrom": {"start": {"H237": [-0.21, -0.97, -0.05], "F236": [-0.2, -1.83, 0.32], "Si132": [0.21, 1.11, -1.3], "O198": [1.08, 2.23, -0.53], "O235": [-1.22, 1.76, -1.7], "O203": [2.67, -0.35, 0.26], "O229": [1.04, 0.6, -2.59], "O184": [1.66, -0.55, 2.66], "O228": [-3.16, 0.46, -0.51], "Si159": [-2.64, 1.91, -0.93], "Si139": [2.74, -1.17, 1.64], "O234": [-2.41, 2.67, 0.49], "Si165": [2.57, 2.64, -0.06], "O186": [1.21, -1.96, -2.88], "Si161": [2.06, -0.57, -3.07], "O207": [-3.32, -1.76, 0.64], "O191": [2.53, -2.73, 1.31], "O217": [-1.49, -2.96, -2.51], "O214": [-1.79, -2.8, 2.81], "O188": [0.63, -2.69, 3.58], "Si156": [-3.12, -2.76, 1.89], "O233": [0.13, -0.28, 4.79], "O175": [1.03, -4.95, 1.18], "O173": [-3.14, 4.13, 2.65], "H122": [-2.87, 2.03, 4.99], "Si10": [-0.72, 0.0, 6.2], "O208": [0.34, 3.85, 5.05], "Si12": [-1.98, 1.98, 6.18], "Si11": [-0.71, 3.94, 6.31], "Ge20": [-3.37, 2.02, 8.14]}, "top, those over 0.1 Å from the start": {"H237": [0.0, 0.0, 0.0], "F236": [-0.48, -0.79, -0.81], "O198": [1.12, 2.29, -0.62]}, "end, those over 0.1 Å from the start": {"H237": [-1.41, 2.05, 4.01], "F236": [-0.13, -0.14, -0.37], "O188": [0.69, -2.79, 3.54], "O233": [0.24, -0.43, 4.84], "H122": [-3.25, 1.85, 5.51], "O208": [0.44, 3.98, 5.14], "Si12": [-1.77, 1.95, 5.46], "Ge20": [-3.4, 2.06, 8.27]}}, "other_routes_in_r²SCAN": ["Its top lies 0.07 eV under the given one's.", "Its top lies 0.01 eV under the given one's."], "run_times": ["r²SCAN relaxation in our DFT code (235 atoms): 61 s on 16 vCPUs (AMD EPYC).", "r²SCAN single point with a search for lower states in our DFT code, 6 runs (234 to 236 atoms): 123 to 860 s each on 16 vCPUs (AMD EPYC, Intel Xeon).", "sketches of the reaction's routes from a model of springs: 6 s on 2 vCPUs (Intel Xeon).", "searches for saddles and their ends with a learned potential, and not DFT (236 atoms): 180 s on one shared H100.", "r²SCAN single point in our DFT code, 4 runs (236 atoms): 111 to 244 s each on 16 vCPUs (AMD EPYC, Intel Xeon, Intel Xeon 6975P-C).", "r²SCAN relaxation of a reaction's end in our DFT code, 10 runs (234 to 236 atoms): 152 to 482 s each on 16 vCPUs (AMD EPYC, Intel Xeon, Intel Xeon 6975P-C).", "r²SCAN elastic band in our DFT code, 3 runs (236 atoms): 1,293 to 5,136 s each on 32 vCPUs (AMD EPYC, AMD EPYC 9755, Intel Xeon).", "HSE06 relaxation in our DFT code (235 atoms): 268 s on 16 vCPUs (AMD EPYC).", "HSE06 single point with a search for lower states in our DFT code, 2 runs (234 to 235 atoms): 33 to 37 s each on one H200.", "HSE06 relaxation of a reaction's end in our DFT code, 2 runs (236 atoms): 916 to 1,354 s each on 16 vCPUs (Intel Xeon).", "HSE06 elastic band in our DFT code (236 atoms): 251 s on one H100.", "HSE06 single point with a search for lower states in our DFT code, 4 runs (235 to 236 atoms): 35 to 66 s each on one H100.", "HSE06 relaxation of a reaction's end in our DFT code (234 atoms): 16 s on one H200.", "HSE06 relaxation of a reaction's end in our DFT code (235 atoms): 15 s on one H100.", "HISS single point with a search for lower states in our DFT code, 4 runs (235 to 236 atoms): 51 to 66 s each on one H100.", "HISS single point with a search for lower states in our DFT code, 2 runs (234 to 235 atoms): 46 to 57 s each on one H200.", "RPBE single point with a search for lower states in our DFT code, 6 runs (234 to 236 atoms): 95 to 544 s each on 16 vCPUs (AMD EPYC, Intel Xeon).", "r²SCAN+rVV10 single point with a search for lower states in our DFT code, 6 runs (234 to 236 atoms): 108 to 351 s each on 16 vCPUs (AMD EPYC).", "LC-ωPBE single point with a search for lower states in our DFT code, 4 runs (235 to 236 atoms): 74 to 99 s each on one H100.", "LC-ωPBE single point with a search for lower states in our DFT code, 2 runs (234 to 235 atoms): 68 to 71 s each on one H200.", "r²SCAN displacements of hydrogen in our DFT code, 3 runs (236 atoms): 371 to 679 s each on 16 vCPUs (AMD EPYC, Intel Xeon)."]}